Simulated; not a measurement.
{"formula": "PtSe2", "space_group": "R-3m", "property": "Seebeck coefficient against doping and temperature", "of": {"carriers": "holes"}, "method": {"name": "Boltzmann equation at a constant relaxation time, on r²SCAN's bands with spin–orbit coupling and without rVV10", "program": "The DFT code and BoltzTraP2 26.3.1", "known_error": "In our tests on 18 doped crystals with gaps under 1 eV in r²SCAN, it missed 76 measured coefficients by 24 μV/K in the median, and nine in ten by under 100."}, "notes": ["The undoped values hang on the gap, and the coefficient above all on the assumption that electrons and holes have the same relaxation time. At 300 K they hold only for a perfect crystal, since a real one's defects can outnumber so few carriers.", "Each mass is that of one parabolic band with as many holes and the same conductivity or Seebeck coefficient. Those are of the holes alone, and count the undoped crystal's own among them.", "The values without an axis are for grains of all orientations side by side.", "While one sign of carrier conducts, the coefficient depends on how the relaxation time changes with energy, and not on its length. The second set of values has scattering in proportion to the density of states, which in doped crystals missed measurements by more, nearly always falling short, and sometimes had the wrong sign.", "The highest power factor is sought among the dopings of 10¹⁷ to 10²¹ per cm³ that give the coefficient the carriers' own sign, and leave the Fermi level within 0.5 eV of the gap.", "Doping only moves the Fermi level in the static crystal's bands, which is crude at 10²¹ per cm³. Phonon drag and polarons are left out, and whether the crystal can be so doped or so heated isn't calculated."], "caution": "Some of these results are doubtful; see the notes after them.", "structure": {"cell": {"a": 3.692, "c": 17.276}, "sites": [["Pt", "3a", 0, 0, 0], ["Se", "6c", 0, 0, 0.2568]], "relaxed_in": "r²SCAN+rVV10", "starting_structure": "a calculated one from the Open Quantum Materials Database"}, "values": {"net_doping_per_cm3": [1e+18, 1e+19, 1e+20, 1e+21], "seebeck_coefficient_microvolt_per_K": {"300 K": [592, 394, 199, 54], "600 K": [-143, 353, 274, 99], "900 K": [-183, -98, 257, 135]}, "seebeck_coefficient_with_scattering_by_density_of_states_microvolt_per_K": {"300 K": [575, 377, 179, 35], "600 K": [-139, 322, 241, 67], "900 K": [-140, -66, 226, 95]}, "seebeck_coefficient_by_axis_microvolt_per_K": {"a": {"300 K": [630, 432, 233, 62], "600 K": [-195, 355, 301, 112], "900 K": [-196, -111, 274, 150]}, "c": {"300 K": [565, 366, 170, 37], "600 K": [-52, 351, 237, 68], "900 K": [-157, -74, 226, 94]}}, "conductivity_over_relaxation_time_1e18_per_ohm_m_s": {"300 K": [0.027, 0.27, 2.7, 28], "600 K": [0.19, 0.32, 2.8, 27], "900 K": [1.6, 1.5, 3.0, 26]}, "conductivity_over_relaxation_time_by_axis_1e18_per_ohm_m_s": {"a": {"300 K": [0.017, 0.17, 1.9, 29], "600 K": [0.18, 0.27, 2.4, 29], "900 K": [1.6, 1.5, 2.9, 28]}, "c": {"300 K": [0.047, 0.47, 4.4, 26], "600 K": [0.21, 0.41, 3.5, 24], "900 K": [1.6, 1.5, 3.1, 21]}}, "undoped_seebeck_coefficient_microvolt_per_K": {"300 K": -400, "600 K": -246, "900 K": -192}, "undoped_seebeck_coefficient_with_scattering_by_density_of_states_microvolt_per_K": {"300 K": -505, "600 K": -228, "900 K": -148}, "undoped_seebeck_coefficient_by_axis_microvolt_per_K": {"a": {"300 K": -573, "600 K": -291, "900 K": -204}, "c": {"300 K": -123, "600 K": -160, "900 K": -166}}, "undoped_conductivity_over_relaxation_time_1e18_per_ohm_m_s": {"300 K": 0.00082, "600 K": 0.21, "900 K": 1.6}, "undoped_conductivity_over_relaxation_time_by_axis_1e18_per_ohm_m_s": {"a": {"300 K": 0.00076, "600 K": 0.2, "900 K": 1.7}, "c": {"300 K": 0.00095, "600 K": 0.21, "900 K": 1.6}}, "undoped_carriers_of_each_sign_per_cm3": {"300 K": 8900000000000000.0, "600 K": 2.2e+18, "900 K": 1.8e+19}, "fermi_level_below_the_valence_band_top_eV": {"300 K": [-0.12, -0.06, 0.01, 0.17], "600 K": [-0.24, -0.17, -0.04, 0.16], "900 K": [-0.24, -0.22, -0.1, 0.14]}, "conductivity_mass_in_electron_masses": {"300 K": [1.0, 1.0, 1.0, 1.0], "600 K": [1.0, 1.0, 1.0, 1.0], "900 K": [1.0, 1.0, 1.0, 1.1]}, "seebeck_mass_in_electron_masses": {"300 K": [2.2, 2.1, 2.1, 1.8], "600 K": [2.0, 2.0, 1.9, 1.8], "900 K": [1.9, 1.9, 1.8, 1.8]}, "highest_power_factor_over_relaxation_time_1e10_W_per_m_K2_s": {"300 K": 12, "600 K": 30, "900 K": 48}, "doping_at_that_power_factor_per_cm3": {"300 K": 2e+20, "600 K": 5e+20, "900 K": 8e+20}, "seebeck_coefficient_at_that_power_factor_microvolt_per_K": {"300 K": 146, "600 K": 146, "900 K": 151}, "gap_of_these_bands_eV": 0.47}, "ground_state": {"method": "r²SCAN+rVV10", "program": "dft", "energy_above_hull_meV_per_atom": 10, "magnetic_order": "none"}, "notes_on_the_results": {"notes": ["The undoped crystal's own electrons and holes change the coefficient by 10 μV/K or more up to 10¹⁹ per cm³ at 600 K and up to 10²⁰ at 900 K, and the second set's often at heavier doping and lower temperature too. Those values, of which some even have their sign reversed, hang on the gap, and on giving electrons and holes the same relaxation time. r²SCAN usually makes a gap too narrow. HSE06 gives these bands a gap of 0.76 eV.", "The bands have a gap of 0.47 eV, against a gap of 0.50 eV without spin–orbit coupling.", "Within 0.3 eV of their top, the valence bands have maxima at Γ (one valley).", "The sums count the calculated bands' states within 1.2 eV of the band edges, with BoltzTraP2's limit on the Fermi function's argument (fd._FD_XMAX) set to 60. For the second set, our script finds the mean squared velocity at each energy in bins of 0.005 meV, on up to eight randomly shifted k-meshes.", "BoltzTraP2 interpolated the bands from 509 k-points that symmetry leaves distinct, and misses further points near the edges by about 1 meV. As a check, the sums were repeated with those further points in the interpolation, with other random shifts. That changes the given tables of Seebeck coefficients and conductivities by 1% or less, with a coefficient's size taken as at least 86 μV/K and at most 500.", "The remaining notes are on the crystal's structure and ground state.", "The crystal lies 10 meV per atom above another structure of this formula, a measured one (COD 1539198) in space group P-3m1.", "In r²SCAN+rVV10, a gap as narrow as this crystal's is often half the real one, or less."]}, "run_times": {"this_property": ["r²SCAN single point, 2 runs (3 atoms): 5 s (196 k-points) and 5 s (675 k-points) on 4 vCPUs (AMD EPYC).", "r²SCAN single point with band energies, 3 runs (3 atoms, 338 k-points): from 5 s (bands at 11 k-points) to 8 s (bands at 214 k-points) on 4 vCPUs (AMD EPYC), summing to 19 s.", "r²SCAN+SOC single point with band energies (3 atoms, 256 k-points, bands at 72 k-points): 7 s on 4 vCPUs (AMD EPYC).", "r²SCAN+SOC single point with band energies, 2 runs (3 atoms, 256 k-points): 12 s (bands at 216 k-points) and 13 s (bands at 261 k-points) on 16 vCPUs (AMD EPYC).", "BoltzTraP2, band interpolation and Boltzmann transport, 2 runs (3 atoms, 5 bands): 17 s (509 irreducible k-points) and 17 s (549 irreducible k-points) on 4 vCPUs (AMD EPYC).", "BoltzTraP2, band interpolation and search for valleys (3 atoms, 5 bands, 509 irreducible k-points): 6 s on 4 vCPUs (AMD EPYC).", "Together these used 12 vCPU-minutes."]}}